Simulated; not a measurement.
{"formula": "Ba3AgAs4", "space_group": "Immm", "property": "orbital make-up of the electronic states", "method": {"name": "r²SCAN+rVV10, with Löwdin's projections of the states", "program": "our DFT code", "known_error": "In our tests on 61 crystals, our DFT code and VASP agreed within 0.05 eV on a centre and 1 point on a share nine times in ten, but another choice of orbitals often changes a share by 10 to 60% of itself, and typically moves a centre by 0.1 eV, or by 0.3 for an early metal's d and 0.7 for a metal's p."}, "notes": ["Our DFT code projects the states on free atoms' orbitals, made orthogonal by Löwdin's method, and our own script averages over energy, so counts and shares are approximate.", "A shell's centre is the mean energy of the middle 80% of its filled states, over all its element's atoms, and its marks are the means around their 10% and 90% points. Its count includes its share of the bonds, so a formally empty shell has one too.", "Energies are from the Fermi level, and states are counted down to −12 eV, or −17 for Ba 5p, As 4s and As 4p. A shell may have gaps between its marks, so its centre is a mean and needn't be a level. Weight in a distant band can pull a mark far out, and the centre too.", "Densities of states are of both spins, and are converged to about 5%, except beside narrow peaks and in dips. Those at the Fermi level are averaged over about 0.1 eV, so beside a steep edge they take in its tail.", "The rest of the states lies in shells that aren't named, such as most elements' outer s, or in no orbital, as between the atoms. Most metals' empty p shells aren't projected on, so their neighbours' counts and shares take in part of that weight.", "The empty d shell of Ba is projected on for the shares, and not for the counts.", "The d shell of Ba is wide enough to take in part of the neighbours' states, so its weight at the Fermi level can be too high.", "These states are calculated without spin–orbit coupling, which would split Ba 5p."], "structure": {"cell": {"a": 4.995, "b": 5.986, "c": 16.822}, "sites": [["Ba", "2a", 0, 0, 0], ["Ba", "4j", 0.5, 0, 0.3083], ["Ag", "2c", 0.5, 0.5, 0], ["As", "8l", 0, 0.2957, 0.38]], "relaxed_in": "r²SCAN+rVV10", "starting_structure": "a calculated one from the Alexandria database"}, "values": {"filled_shells": {"Ba 5p": {"electrons_per_atom": 6.0, "centre_eV": -13.57, "lower_mark_eV": -13.9, "upper_mark_eV": -12.8}, "Ag 4d": {"electrons_per_atom": 9.8, "centre_eV": -4.79, "lower_mark_eV": -5.3, "upper_mark_eV": -3.8}, "As 4s": {"electrons_per_atom": 1.8, "centre_eV": -10.36, "lower_mark_eV": -12.8, "upper_mark_eV": -7.2}, "As 4p": {"electrons_per_atom": 4.3, "centre_eV": -2.3, "lower_mark_eV": -6.0, "upper_mark_eV": -0.6}}, "states_at_the_fermi_level_per_eV_per_atom": 0.2, "mean_states_per_eV_per_atom_in_ranges_from_the_fermi_level": {"−1.5 to 0 eV": 0.49, "−0.3 to 0 eV": 0.31, "0 to 0.3 eV": 0.22, "0 to 1.5 eV": 0.32}, "shares_at_the_fermi_level_percent": {"As 4p": 65, "Ba 5d": 23, "Ag 4d": 6, "As 4s": 2, "the rest": 4}, "states_at_the_fermi_level_per_eV_per_atom_of_its_element": {"Ba 5d": 0.12, "Ag 4d": 0.095, "As 4s": 0.008, "As 4p": 0.26}}, "ground_state": {"method": "r²SCAN+rVV10", "program": "our DFT code", "energy_above_hull_meV_per_atom": 105, "magnetic_order": "none"}, "notes_on_the_results": {"notes": ["Within 1.5 eV of the Fermi level the density of states, per eV and atom and averaged over about 0.1 eV, is highest (0.96) at −0.80 eV. It stays above half of that from −1.03 to −0.33 eV. Within 1.5 eV of the Fermi level it is lowest (0.19) at +0.05 eV."]}, "run_times": {"this_property": ["Our DFT code, r²SCAN+rVV10 single point with density of states, 2 runs (8 atoms, 8×8×8 k-mesh, 14×14×14 k-mesh for the density of states): 72 to 78 s each on 16 vCPUs (Intel Xeon).", "Of these, the runs added for the analysis of the shells (methods run: r²SCAN+rVV10) used 19 vCPU-minutes.", "Of these, the runs added for the analysis of the Fermi level (methods run: r²SCAN+rVV10) used 21 vCPU-minutes.", "A calculation may also rest on runs that weren't added for it."]}}